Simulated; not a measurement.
{"material": "amorphous SiO₂/largely crystalline HfO₂ with an oxide layer of 75% Sr and 25% Mo", "family": "dipole layers between amorphous silica and largely crystalline hafnia", "design": {"dopant": "Sr", "codopant": "Mo", "share": 25}, "added_cations_1e14_per_cm2": {"Mo": 1.81, "Sr": 5.44}, "method": "Learned potentials made this structure. NEP89 quenched the two films, and PET-MAD relaxed them, and then, with every mass set to 25 u, melted the middle of the stack at 5000 K, held it at 3200 K for 4.5 ps, cooled it to 1400 K in 9 ps and then to 100 K, and relaxed it. r²SCAN at 500 eV (PAW, Γ point, dipole correction) then relaxed it for up to 12 steps, towards 0.12 eV/Å. Atoms tagged 0 stayed where the potentials put them, and those tagged 2 moved as one body. The undoped stacks' and crystalline oxides' values were calculated beforehand in the DFT code, with the same PAW files. A threshold shift is the vacuum step of a blank, which is the same stack with a layer of HfO₂, less this stack's.", "check_against_measurements": "This method missed its check: for six elements, differences between mean shifts were 0.32 V off, where 0.25 was allowed and predicting no change gives 0.44. That supports a large change's direction, and not its size. The other quantities are unchecked. No measured shift was compared for Mo. Measured with Sr alone, in other stacks: the most negative of five caps of unknown dose (Kirsch et al., Applied Physics Letters, 2008), whose shifts were 0.25 to 0.6 V in size (Sivasubramani et al., VLSI Symposium 2007).", "limits": "There is no silicon channel, gate metal or fixed charge, and the layer was put at the interface by hand. The potentials have no explicit long-range electrostatics. PET-MAD's energies favour large dipoles more than r²SCAN's do, so it probably exaggerates differences between layers. The slab's free faces can set its gap. The melt's height is fixed by an assumed volume for each oxide, which the added thickness mostly repeats.", "note": "This is one small glass. Its step scatters from glass to glass by 0.6 to 1.2 V, depending on the layer, so only the mean of many is a prediction. A state's shares are as the DFT code divides it among the atoms, and another division would give other shares.", "zero_of_the_shifts": "The blank only adds HfO₂ to HfO₂, which should shift nothing, yet its vacuum step lies 0.26 ± 0.05 V from that of the stack with no layer, for an unknown cause. So the zero of these shifts is unsure by about that much, and those from the blank were mostly more negative than the measured ones.", "threshold_shift_of_all_cells_V": {"mean": -0.851, "standard_error": 0.081, "cells": 127, "mean_from_the_stack_with_no_layer": -0.588}, "r2SCAN": {"vacuum_step_hafnia_less_silica_eV": -1.743, "slab_gap_eV": 2.159, "highest_filled_state_shares": {"O": 0.93, "Si": 0.04, "Hf": 0.0, "Mo": 0.0, "Sr": 0.03}, "lowest_empty_state_shares": {"O": 0.4, "Si": 0.0, "Hf": 0.01, "Mo": 0.57, "Sr": 0.01}, "threshold_shift_V": 0.717, "largest_force_left_eV_per_angstrom": 0.113, "dopants": {"Mo": {"effective_coordination_number": 3.79, "oxygen_bond_angstrom": 1.791, "share_of_its_oxygens_on_Si": 0.22, "share_of_its_oxygens_on_Hf": 0.44}, "Sr": {"effective_coordination_number": 4.47, "oxygen_bond_angstrom": 2.498, "share_of_its_oxygens_on_Si": 0.62, "share_of_its_oxygens_on_Hf": 0.27}}, "Si_O_Si_bridges": 42, "oxygens_on_one_Si": 12, "O_O_bonds": 0}, "structure_from_the_learned_potentials": {"cell_angstrom": [10.5, 10.5, 30.0], "elements": "O Si O Si O O O O O O Si O Si O O O O Si O Si O O O Si O O Si O O O O Si Si Si O O Si O Si O O O O O O O Si Si Si O Si O Si Si O Si O O O O Si O Si Si O O O O O O Si O O Hf O O O O O O O Hf O O Hf O O Hf Hf Hf Hf O O O O O Hf O O O O O Hf O Hf Hf Hf O Hf O Hf Hf O O O Hf O Hf Hf O O O O Hf O O O O O O Hf O O Hf O O Hf O O Hf Hf O O O Mo Sr O O Sr Sr Mo O O O Sr O O Sr O O Sr O O O", "tags": "10001100010110110101101110011001111100011100111000100111100001000000010011211212221112221112221121211221212112211211211221221222211222112112221111111111111111111111", "positions_angstrom": [[0.706, 3.445, 10.354], [8.499, 0.38, 6.669], [6.005, 5.307, 8.261], [9.253, 5.872, 7.204], [6.483, 2.191, 12.285], [7.047, 3.612, 10.049], [2.183, 1.842, 8.449], [8.112, 10.235, 8.112], [0.698, 2.908, 6.529], [6.19, 9.03, 9.608], [9.8, 2.844, 7.376], [9.342, 8.839, 10.257], [0.989, 2.029, 9.515], [5.594, 0.103, 7.642], [2.799, 3.589, 12.082], [8.9, 2.188, 11.378], [1.512, 9.627, 8.118], [6.816, 9.547, 13.762], [10.091, 1.973, 8.713], [9.116, 7.301, 10.093], [4.435, 3.844, 10.06], [7.318, 10.379, 5.657], [6.861, 1.015, 9.953], [3.915, 4.582, 11.405], [10.313, 1.83, 16.248], [7.854, 5.862, 6.371], [1.434, 7.113, 6.354], [10.216, 7.78, 13.364], [2.944, 8.468, 10.028], [1.994, 0.681, 6.089], [9.397, 4.352, 7.742], [9.975, 3.107, 17.111], [10.461, 2.542, 11.51], [1.719, 3.92, 13.294], [8.211, 10.119, 14.248], [5.451, 10.451, 13.9], [5.011, 2.874, 6.454], [5.503, 6.865, 6.153], [4.252, 7.87, 6.161], [7.513, 6.986, 10.762], [6.19, 8.285, 14.623], [0.749, 1.14, 10.908], [9.069, 6.907, 8.467], [4.816, 9.271, 5.445], [4.947, 7.711, 11.567], [3.234, 5.912, 10.777], [6.42, 8.215, 10.957], [2.5, 8.381, 8.51], [2.096, 2.129, 6.845], [8.59, 2.023, 6.646], [3.327, 7.45, 11.216], [5.71, 4.23, 5.873], [5.738, 3.947, 9.137], [0.612, 6.841, 12.447], [7.056, 9.076, 12.196], [7.281, 2.248, 10.948], [0.428, 2.907, 12.998], [1.685, 7.072, 7.974], [0.053, 6.23, 6.236], [9.991, 10.393, 6.363], [1.025, 9.971, 6.588], [4.994, 4.828, 12.545], [6.66, 10.376, 8.824], [6.28, 5.552, 6.66], [3.852, 8.416, 7.628], [5.303, 1.534, 5.572], [3.381, 3.003, 6.42], [5.571, 2.79, 7.998], [1.128, 8.597, 5.76], [2.482, 3.541, 14.633], [5.718, 0.02, 6.019], [2.946, 6.941, 5.669], [1.119, 2.621, 20.634], [8.107, 9.248, 19.398], [6.402, 9.211, 22.735], [6.417, 5.302, 18.932], [1.147, 7.86, 20.465], [6.399, 3.964, 22.736], [4.76, 3.829, 17.009], [8.152, 3.638, 24.547], [8.152, 8.889, 24.548], [4.65, 5.078, 23.03], [3.31, 0.237, 15.137], [9.801, 0.062, 18.832], [9.943, 1.379, 20.402], [9.9, 9.212, 22.731], [1.158, 1.196, 24.494], [8.15, 10.327, 23.021], [1.183, 4.139, 19.261], [2.87, 1.441, 20.379], [8.146, 4.13, 19.292], [9.904, 1.238, 22.54], [4.652, 1.196, 24.494], [2.898, 3.965, 22.737], [8.095, 5.357, 20.909], [1.036, 8.911, 17.019], [4.652, 10.326, 23.022], [3.489, 7.945, 15.02], [1.149, 3.636, 24.555], [6.453, 8.107, 18.893], [4.873, 9.436, 16.975], [6.401, 6.488, 22.545], [2.9, 7.742, 24.126], [8.11, 7.865, 20.845], [2.9, 2.489, 24.122], [4.609, 4.089, 19.142], [9.901, 2.492, 24.122], [2.858, 0.147, 18.826], [1.161, 9.274, 18.93], [1.146, 8.889, 24.549], [1.151, 5.076, 23.029], [9.882, 6.779, 20.438], [6.65, 4.438, 15.192], [2.903, 1.242, 22.534], [8.183, 0.101, 20.92], [2.916, 6.78, 20.389], [4.646, 3.636, 24.55], [6.369, 6.723, 20.428], [4.688, 9.311, 19.121], [9.904, 3.961, 22.735], [8.144, 1.199, 24.492], [1.215, 5.378, 20.89], [1.157, 6.448, 24.498], [1.15, 10.328, 23.021], [6.492, 2.864, 18.625], [2.905, 6.492, 22.542], [2.899, 9.216, 22.74], [9.9, 6.488, 22.544], [8.153, 6.448, 24.5], [9.874, 5.291, 19.083], [6.414, 1.462, 20.382], [6.399, 1.238, 22.536], [4.652, 8.886, 24.548], [6.402, 7.74, 24.126], [4.698, 2.606, 20.511], [8.163, 2.598, 20.595], [9.901, 7.744, 24.124], [4.614, 5.343, 20.818], [4.652, 7.889, 20.645], [6.399, 2.491, 24.12], [8.153, 5.078, 23.027], [4.651, 6.445, 24.504], [1.127, 0.103, 20.816], [4.639, 0.093, 20.806], [6.473, 3.371, 16.569], [2.374, 2.075, 16.497], [2.088, 7.646, 12.247], [6.486, 0.097, 18.944], [2.012, 6.755, 16.586], [4.744, 2.409, 13.664], [4.446, 9.377, 15.268], [8.434, 3.759, 17.062], [10.24, 6.482, 11.042], [1.109, 5.428, 13.168], [9.689, 9.89, 12.197], [0.753, 4.137, 17.129], [2.868, 5.408, 18.828], [9.652, 10.047, 16.136], [9.943, 2.775, 18.764], [3.001, 8.078, 18.744], [6.696, 6.132, 13.349], [9.675, 8.069, 18.842], [2.85, 2.887, 18.825], [6.328, 1.836, 15.861]]}, "structure_after_r2SCAN": {"cell_angstrom": [10.5, 10.5, 30.0], "elements": "O Si O Si O O O O O O Si O Si O O O O Si O Si O O O Si O O Si O O O O Si Si Si O O Si O Si O O O O O O O Si Si Si O Si O Si Si O Si O O O O Si O Si Si O O O O O O Si O O Hf O O O O O O O Hf O O Hf O O Hf Hf Hf Hf O O O O O Hf O O O O O Hf O Hf Hf Hf O Hf O Hf Hf O O O Hf O Hf Hf O O O O Hf O O O O O O Hf O O Hf O O Hf O O Hf Hf O O O Mo Sr O O Sr Sr Mo O O O Sr O O Sr O O Sr O O O", "tags": "10001100010110110101101110011001111100011100111000100111100001000000010011211212221112221112221121211221212112211211211221221222211222112112221111111111111111111111", "positions_angstrom": [[0.679, 3.505, 10.308], [8.499, 0.38, 6.669], [6.005, 5.307, 8.261], [9.253, 5.872, 7.204], [6.465, 2.196, 12.288], [7.038, 3.613, 10.047], [2.183, 1.842, 8.449], [8.112, 10.235, 8.112], [0.698, 2.908, 6.529], [6.157, 9.044, 9.606], [9.8, 2.844, 7.376], [9.202, 8.896, 10.254], [0.986, 2.069, 9.509], [5.594, 0.103, 7.642], [2.717, 3.723, 12.072], [8.887, 2.216, 11.373], [1.512, 9.627, 8.118], [6.62, 9.647, 13.761], [10.091, 1.973, 8.713], [9.058, 7.346, 10.08], [4.421, 3.873, 10.052], [7.318, 10.379, 5.657], [6.867, 1.01, 9.965], [3.866, 4.651, 11.359], [10.064, 1.933, 16.243], [7.854, 5.862, 6.371], [1.434, 7.113, 6.354], [10.173, 7.938, 13.328], [2.922, 8.522, 10.028], [1.994, 0.681, 6.089], [9.397, 4.352, 7.742], [9.684, 3.196, 17.114], [10.442, 2.619, 11.482], [1.633, 4.064, 13.279], [8.01, 10.239, 14.236], [5.257, 10.552, 13.856], [5.011, 2.874, 6.454], [5.503, 6.865, 6.153], [4.252, 7.87, 6.161], [7.466, 7.008, 10.762], [5.99, 8.421, 14.669], [0.762, 1.22, 10.927], [9.069, 6.907, 8.467], [4.816, 9.271, 5.445], [4.899, 7.733, 11.568], [3.192, 5.968, 10.709], [6.373, 8.232, 10.953], [2.5, 8.381, 8.51], [2.096, 2.129, 6.845], [8.59, 2.023, 6.646], [3.287, 7.49, 11.203], [5.71, 4.23, 5.873], [5.738, 3.947, 9.137], [0.552, 6.966, 12.428], [6.938, 9.086, 12.232], [7.263, 2.258, 10.949], [0.356, 3.041, 12.97], [1.685, 7.072, 7.974], [0.053, 6.23, 6.236], [9.991, 10.393, 6.363], [1.025, 9.971, 6.588], [4.946, 4.892, 12.499], [6.66, 10.376, 8.824], [6.28, 5.552, 6.66], [3.852, 8.416, 7.628], [5.303, 1.534, 5.572], [3.381, 3.003, 6.42], [5.571, 2.79, 7.998], [1.128, 8.597, 5.76], [2.371, 3.691, 14.631], [5.718, 0.02, 6.019], [2.946, 6.941, 5.669], [0.798, 2.726, 20.641], [7.793, 9.351, 19.406], [6.08, 9.333, 22.735], [6.113, 5.41, 18.928], [0.841, 7.958, 20.468], [6.078, 4.086, 22.736], [4.443, 3.997, 17.043], [7.83, 3.76, 24.547], [7.83, 9.012, 24.548], [4.328, 5.201, 23.03], [3.106, 0.392, 15.08], [9.498, 0.166, 18.827], [9.629, 1.481, 20.396], [9.579, 9.334, 22.731], [0.836, 1.318, 24.495], [7.828, 10.449, 23.022], [0.874, 4.234, 19.267], [2.557, 1.539, 20.381], [7.834, 4.232, 19.296], [9.582, 1.36, 22.54], [4.33, 1.318, 24.494], [2.576, 4.087, 22.737], [7.777, 5.471, 20.904], [0.741, 8.996, 17.036], [4.33, 10.448, 23.022], [3.252, 8.106, 15.009], [0.827, 3.758, 24.555], [6.141, 8.211, 18.896], [4.594, 9.568, 16.977], [6.079, 6.61, 22.545], [2.578, 7.864, 24.126], [7.791, 7.979, 20.852], [2.578, 2.611, 24.122], [4.295, 4.19, 19.163], [9.579, 2.614, 24.123], [2.55, 0.232, 18.835], [0.861, 9.366, 18.942], [0.824, 9.011, 24.549], [0.829, 5.199, 23.029], [9.567, 6.877, 20.437], [6.343, 4.628, 15.245], [2.581, 1.364, 22.534], [7.872, 0.215, 20.915], [2.605, 6.879, 20.391], [4.325, 3.758, 24.55], [6.055, 6.836, 20.423], [4.374, 9.418, 19.124], [9.582, 4.083, 22.736], [7.822, 1.321, 24.492], [0.897, 5.483, 20.891], [0.835, 6.571, 24.498], [0.828, 10.45, 23.021], [6.162, 2.973, 18.651], [2.584, 6.614, 22.542], [2.577, 9.339, 22.74], [9.578, 6.61, 22.545], [7.831, 6.57, 24.5], [9.558, 5.385, 19.091], [6.096, 1.581, 20.385], [6.077, 1.361, 22.536], [4.33, 9.008, 24.548], [6.08, 7.862, 24.127], [4.379, 2.717, 20.536], [7.857, 2.712, 20.598], [9.579, 7.866, 24.124], [4.301, 5.456, 20.819], [4.338, 8.001, 20.647], [6.077, 2.613, 24.12], [7.831, 5.2, 23.027], [4.329, 6.568, 24.504], [0.81, 0.207, 20.815], [4.314, 0.205, 20.809], [6.151, 3.538, 16.595], [2.136, 2.228, 16.467], [2.063, 7.691, 12.242], [6.162, 0.209, 18.963], [1.815, 6.889, 16.585], [4.651, 2.497, 13.599], [4.221, 9.525, 15.252], [8.13, 3.827, 17.068], [10.21, 6.578, 11.026], [0.991, 5.552, 13.179], [9.505, 10.013, 12.175], [0.456, 4.229, 17.139], [2.551, 5.5, 18.833], [9.381, 10.162, 16.162], [9.638, 2.862, 18.758], [2.701, 8.163, 18.741], [6.532, 6.275, 13.404], [9.366, 8.169, 18.865], [2.546, 2.974, 18.839], [5.973, 2.013, 15.861]]}, "run_times": ["melt and quench of 2 cells with the learned potential PET-MAD, 64 runs (164 atoms): 2,013 to 4,847 s each on 4 vCPUs (AMD EPYC, Intel Xeon).", "r²SCAN relaxation, 128 runs (164 atoms): 104 to 1,006 s each on 16 vCPUs (AMD EPYC, Intel Xeon).", "HSE06 single point, 4 runs (164 atoms): 482 to 941 s each on 16 vCPUs (AMD EPYC, Intel Xeon)."]}